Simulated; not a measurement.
{"what": "Modifying a surface, as before an etch: added N, on bare Si(100), with buckled dimers (p(2×2))", "coverage": "16 N atoms in the cell, which is 13.5 per nm², or 2 for each (1×1) cell of the unreconstructed face", "series": "The coverage changes, through 2, 4, 8, 12 and 16 in the cell.", "method": "Plane-wave PAW DFT in our DFT code, with a smooth cutoff centred on 570 eV, a Γ-centred 3×3 mesh, a dipole correction, and Gaussian smearing of 0.02 eV, extrapolated to zero. Slabs and gases were relaxed in r²SCAN+rVV10. RPBE, rev-vdW-DF2 and HSE06 are single points on the r²SCAN+rVV10 structures and lattice, and of those only rev-vdW-DF2 has dispersion. The cell keeps the untreated lattice, so a modified layer can be strained. Energies have no zero-point, thermal or spin–orbit terms, and none is a barrier. Each slab's energy had a search for lower electronic states, spin-polarised ones included (a lighter one in HSE06). Each gas is the lowest of a few shapes, in each functional's own lowest spin, which needn't be the measured ground state.", "starting_surface": "H₁₆Si₅₆, over 118.2 Å². The slab was cut from the bulk crystal, with 7 atomic layers and an H-capped back. The lowest 2 layers and their H are held. The p(2×2) buckling stands in for the real face's closely related c(4×2).", "search": "Basin hopping with short anneals, on the learned potentials PET-MAD-XS and PET-MAD-S (1.6), which have no spin, tried 17,155 structures, with the added atoms on the surface, in its bonds and beneath it. From the lowest, 200 more were tried on another learned potential. The lowest structures on like materials and at a neighbouring coverage (after a further search) were also tried here, first on a learned potential. The surface's own atoms could move, but none was added or lost. A structure didn't count if a molecule had come off, if two like added atoms had bonded, if one lay among the held atoms, or if it stood over 6 Å above the starting top. DFT calculated 18 of them and relaxed 2, with PET-MAD-S choosing the optimiser's steps. The lowest in this cell needn't be the real surface's form, nor one that it can reach.", "known_errors": "This kind's check against measurements passed for structures, and missed for energies and levels. In r²SCAN+rVV10, 25 bond lengths of adatoms on metals, Si and Ge were off by a mean 1.3% (0.03 Å), and the commonest site was right in all 30 layers, though for I on Ni(100) the lowest structure was a rebuilt one, and not the measured overlayer. It overbound H, O, Cl and I on metals by a mean 12% of the bond to the free atom (0.41 eV in 14 cases, against a mark of 8%), and by 28% in the four with a halogen. On those 14, rev-vdW-DF2 erred by 12% and RPBE by 5%. They take the lowest calculated coverage, which can be below the measured one. In r²SCAN+rVV10, eight changes of a work function, ionisation energy or electron affinity were off by a mean 38% (0.51 eV, against a mark of 25%), and 11 of 12 measured signs were right. The largest error was 87% (2.6 eV), for O on diamond, where the search found a rebuilt layer that the real surface needn't have. No binding energy was checked on a semiconductor. Against nine measured enthalpies of reactions among main-group gases, the bare electronic energies were off by a mean 2% (0.16 eV) in r²SCAN+rVV10, 8% in RPBE, 5% in rev-vdW-DF2 and 2% in HSE06. Against four of tungsten's fluorides, which also lack spin–orbit coupling, r²SCAN+rVV10 overbound by a mean 7% (0.9 eV). Removal energies haven't been checked against measurements, and aren't etch rates. They can jump by several eV between coverages, with how well the hole heals. Of about 1,600 whose remaining atoms another calculation also reached, a fifth were over 10% lower with the rest in its lowest known form. RPBE's removal energies can be far below the others'. In one test each on Si, TiN and HfO₂, relaxing the slabs in RPBE at its own volume raised them by 1, 5 and 19% (up to 0.65 eV), which closed under a fifth of that difference. A second search, twice as hard and from another seed, ended over 0.05 eV a cell above or below the first in 3 of 78 plain overlayers, and in 33 of 76 rebuilt layers. Those 33 differed by a median 3% of the mean reaction energy (0.04 eV), and four by over 10%. On the same structures and one k-point, VASP differed from our DFT code by a mean 0.7% in both 173 reaction energies (0.01 eV) and 100 removal energies (0.03 eV). Lower structures can still have been missed. A rebuilt layer's shift of levels depends on the structure that its search ended in, which all the methods share. In 76 such layers a second search moved it by a mean 22% (0.24 eV) in r²SCAN+rVV10, and by up to 2 eV, with a change of sign. It moved 78 plain overlayers' shifts by a mean 4%, and seven of those by 0.05 to 0.5 eV.", "lowest_structure_in_r²SCAN+rVV10": "Back bonds broken in the cell: 22. Added atoms that lie beneath a neighbour: 12. Atoms other than H, N, O, S and halogens that lie over 1.2 Å from the starting places that they best match: 6 Si (up to 2.7 Å). New bonds among the surface's own atoms: 2 Si–Si.", "reaction_energies_eV (negative is downhill)": [{"reaction": "1/2 N₂(g) → N(surface)", "mean_from_the_starting_surface": {"r²SCAN+rVV10": -1.7, "RPBE": -1.07, "rev-vdW-DF2": -1.52, "HSE06": -1.49}, "methods_on_its_sign": "they agree", "mean_from_12_to_16_in_the_cell": {"r²SCAN+rVV10": -2.08, "RPBE": -1.34, "rev-vdW-DF2": -1.8, "HSE06": -1.79}}, {"reaction": "N(g) → N(surface)", "mean_from_the_starting_surface": {"r²SCAN+rVV10": -6.5, "RPBE": -6.12, "rev-vdW-DF2": -6.68, "HSE06": -6.39}, "methods_on_its_sign": "they agree"}, {"reaction": "NH₃(g) → N(surface) + 3/2 H₂(g)", "mean_from_the_starting_surface": {"r²SCAN+rVV10": -0.71, "RPBE": -0.26, "rev-vdW-DF2": -0.68, "HSE06": -0.38}, "methods_on_its_sign": "they agree"}], "taking_off_an_atom": {"about": "The energy to take one atom of the surface into the gas, alone or with ligands from within 5 Å. PET-MAD-S ranked up to 12 unlike atoms that have enough within that reach, mostly with only their own and the nearest others, and DFT relaxed what the easiest of those left behind. That had no further search, so each value is an upper bound on its reaction's energy in this cell. A lone atom was taken from a modified site. Bonds and moves are net changes, since a like atom can drop into the hole. Only these products were tried.", "from_this_surface": [{"leaves_as": "Si(g)", "its_unpaired_electrons_in_r²SCAN+rVV10": 2, "energy_eV": {"r²SCAN+rVV10": 5.38, "RPBE": 4.91, "rev-vdW-DF2": 5.39, "HSE06": 5.22}, "methods_on_the_sign": "they agree", "bonds_cut": {"Si–N": 1, "Si–Si": 2}, "net_bonds_gained_by_the_rest": {"Si–N": 1, "Si–Si": -1}, "atoms_tried": 8, "largest_move_of_the_rest_Å": 1.29}], "from_the_starting_surface": [{"leaves_as": "Si(g)", "its_unpaired_electrons_in_r²SCAN+rVV10": 2, "energy_eV": {"r²SCAN+rVV10": 6.2, "RPBE": 5.56, "rev-vdW-DF2": 5.83, "HSE06": 6.2}, "methods_on_the_sign": "they agree", "bonds_cut": {"Si–Si": 3}, "atoms_tried": 4, "largest_move_of_the_rest_Å": 0.83}]}, "the_modified_layer": {"about": "All in r²SCAN+rVV10, as means over each group. For the surface's own atoms, two numbers are the values before and after the modification. Bonds are judged by distance. A back bond joins two of the starting surface's atoms, other than H and terminal groups, and counts as broken once it's 25% longer or another atom has gone into it. ICOHP (more negative for a stronger covalent bond, and not a bond energy) and the bond order ICOBI come from our DFT code's own, still provisional projection, and compare only between bonds of the same elements. Bader's charges are left out where their basins are in doubt. Löwdin's depend on the projection, and show only trends.", "added_atoms": [{"atoms": "12 N, bonded to 3 Si, with at least one of those over 0.6 Å above it", "height_over_those_Å": -0.04, "Bader_charge_e": -2.36, "Löwdin_charge_e": -0.97, "N–Si": {"length_Å": 1.764, "range_Å": [1.72, 1.84], "ICOHP_eV": -7.51, "ICOBI": 0.8}}, {"atoms": "4 N, bonded to 3 Si", "height_over_those_Å": 0.63, "Bader_charge_e": -2.34, "Löwdin_charge_e": -0.96, "N–Si": {"length_Å": 1.786, "range_Å": [1.74, 1.83], "ICOHP_eV": -7.46, "ICOBI": 0.79}}], "lowest_and_highest_added_atom_over_the_starting_top_Å": [-2.54, 0.57], "mean_distance_to_the_nearest_like_added_atom_Å": {"N": 2.6}, "the_surface's_atoms": [{"atoms": "6 Si, bonded to 1 N of the added atoms", "rise_Å": 0.85, "Bader_charge_e": [0.0, 0.74], "change_of_Löwdin_charge_e": 0.32, "back_bonds_an_atom": {"before": 3.3, "kept": 2.3, "broken": 1.0, "new": {"Si": 0.7}}, "kept_back_bonds": {"to": "Si", "length_Å": [2.363, 2.562], "ICOHP_eV": [-5.42, -3.59], "ICOBI": [0.941, 0.621]}}, {"atoms": "6 Si, bonded to 2 N of the added atoms", "rise_Å": -0.12, "Bader_charge_e": [0.0, null], "change_of_Löwdin_charge_e": 0.82, "back_bonds_an_atom": {"before": 4.0, "kept": 2.0, "broken": 2.0}, "kept_back_bonds": {"to": "Si", "length_Å": [2.367, 2.347], "ICOHP_eV": [-5.34, -5.59], "ICOBI": [0.888, 0.863]}}, {"atoms": "2 Si, bonded to 3 N of the added atoms", "rise_Å": 0.99, "Bader_charge_e": [-0.35, 2.41], "change_of_Löwdin_charge_e": 0.92, "back_bonds_an_atom": {"before": 3.0, "kept": 1.0, "broken": 2.0}, "kept_back_bonds": {"to": "Si", "length_Å": [2.338, 2.357], "ICOHP_eV": [-5.84, -5.55], "ICOBI": [1.142, 0.813]}}, {"atoms": "6 Si, bonded to 4 N of the added atoms", "rise_Å": 0.28, "Bader_charge_e": [0.12, 3.16], "change_of_Löwdin_charge_e": 1.5, "back_bonds_an_atom": {"before": 3.7, "kept": 0.0, "broken": 3.7}}], "broken_back_bonds_in_the_cell": 22}, "levels_eV": {"about": "The edges are the highest filled and lowest empty levels on the mesh, from the vacuum over the top face. The whole slab's are often states of its untreated back, so the upper half's take only levels with a third or more of their weight above about the starting slab's middle, and can jump by 1 eV or more as a level crosses that share. They are a thin slab's, which may be surface states, and aren't the bulk's ionisation energy or electron affinity.", "edges": {"r²SCAN+rVV10": {"before": {"whole_slab": [-5.34, -4.99], "upper_half": [-5.34, -4.99]}, "after": {"whole_slab": [-5.08, -3.62], "upper_half": [-5.08, -3.62]}}, "HSE06": {"before": {"whole_slab": [-5.5, -4.79], "upper_half": [-5.5, -4.79]}, "after": {"whole_slab": [-5.3, -3.38], "upper_half": [-5.3, -3.38]}}}, "rise_of_the_vacuum_level_over_the_held_atoms'_potential": {"r²SCAN+rVV10": -0.35, "RPBE": -0.31, "rev-vdW-DF2": -0.28, "HSE06": -0.37}}, "other_structures": {"others_that_r²SCAN+rVV10_relaxed_to_within_0.01_to_0.2_eV_a_cell": 0}, "structure": {"about": "Relaxed in r²SCAN+rVV10, in Cartesian Å, and without its 40 deepest atoms.", "cell": [[10.872, 0.0, 0.0], [0.0, 10.872, 0.0], [0.0, 0.0, 29.0]], "added": ["N 6.47 4.89 11.79", "N 1.03 10.32 11.79", "N 9.23 0.21 11.15", "N 3.79 5.65 11.15", "N 4.34 2.80 11.09", "N 9.77 8.24 11.09", "N 0.30 2.23 10.81", "N 5.73 7.67 10.81", "N 2.83 0.50 10.42", "N 8.26 5.94 10.42", "N 8.33 2.95 10.01", "N 2.89 8.39 10.01", "N 5.95 4.49 9.40", "N 0.51 9.92 9.40", "N 4.21 6.72 8.68", "N 9.64 1.28 8.68"], "others": ["Si 8.31 8.43 12.06", "Si 2.88 2.99 12.06", "Si 2.22 5.23 11.91", "Si 7.65 10.67 11.91", "Si 1.54 1.13 11.48", "Si 6.98 6.57 11.48", "Si 5.03 4.42 10.91", "Si 10.46 9.85 10.91", "Si 4.14 7.15 10.34", "Si 9.58 1.72 10.34", "Si 7.46 4.42 10.34", "Si 2.03 9.86 10.34", "Si 6.66 9.06 10.06", "Si 1.22 3.62 10.06", "Si 4.05 1.55 9.78", "Si 9.49 6.98 9.78", "Si 0.07 5.38 8.68", "Si 5.51 10.82 8.68", "Si 2.69 2.78 8.32", "Si 8.13 8.21 8.32", "Si 3.03 7.91 8.25", "Si 8.46 2.48 8.25", "Si 10.74 0.05 8.11", "Si 5.31 5.49 8.11", "Si 1.33 6.74 7.13", "Si 6.76 1.31 7.13", "Si 4.14 9.60 7.07", "Si 9.58 4.16 7.07", "Si 1.42 1.35 6.96", "Si 6.86 6.79 6.96", "Si 3.99 4.08 6.87", "Si 9.43 9.51 6.87"]}, "run_times": ["r²SCAN+rVV10 relaxation of the starting surface in our DFT code, with other functionals' single points (72 atoms): 426 s on 16 vCPUs (AMD EPYC).", "r²SCAN+rVV10 relaxations of a gas in our DFT code, with other functionals' single points, 5 runs (1 to 4 atoms): 29 to 470 s each on 8 vCPUs (AMD EPYC, Intel Xeon).", "r²SCAN+rVV10 relaxations with the treatment undone, in our DFT code (72 atoms): 233 s on 16 vCPUs (AMD EPYC 9755).", "r²SCAN+rVV10 relaxations of the surfaces that products leave behind, in our DFT code, with other functionals' single points, 2 runs (71 to 87 atoms): 1,084 to 3,418 s each on 16 vCPUs (AMD EPYC, Intel Xeon).", "HSE06 single points in our DFT code, from r²SCAN+rVV10's states (71 atoms): 52 s on one H200.", "basin hopping on the learned potentials PET-MAD-XS and PET-MAD-S (1.6), 4 runs (88 atoms): 1,887 to 3,501 s each on 16 vCPUs (AMD EPYC, Intel Xeon).", "random changes to structures, with no calculation: 8 s on 4 vCPUs (Intel Xeon).", "relaxations with a learned potential, and not DFT, 4 runs (88 atoms): 1 to 23 s each on one shared H100.", "r²SCAN+rVV10 relaxations of a coverage's candidates in our DFT code, with other functionals' single points (88 atoms): 2,026 s on 16 vCPUs (Intel Xeon).", "HSE06 single points in our DFT code, from r²SCAN+rVV10's states (88 atoms): 51 s on one H100."]}